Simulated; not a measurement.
{"material": "amorphous Al₆₈Si₃₂ oxynitride with 31% N", "nominal_atomic_percent": {"Al": 27.9, "N": 18.28, "O": 40.69, "Si": 13.13}, "how_its_cells_were_made": "The learned potential PET-MAD-S 1.6 cooled 6 melts of about 100 atoms (starting temperature 3300 to 4100 K) at 73 to 91 K/ps, with its pressure corrected to DFT's, to 45% of their starting temperature, and then to 300 K in a few ps. VASP, in r²SCAN+rVV10 without spin, then relaxed each glass's atoms and volume at 0 K. Springs kept the hot anions from pairing. So fast a quench leaves more disorder than a real glass has, and the composition may really crystallise or unmix.", "cell": "Number 3 of 6. One cell's values scatter about the glass's.", "atoms_in_the_cell": {"Al": 29, "N": 19, "O": 41, "Si": 13}, "structure": {"method": "A learned potential's quench, last relaxed in r²SCAN+rVV10 by our DFT code.", "cubic_cell_side_angstrom": 10.367, "positions_angstrom": {"Al": [[8.09, 2.66, 6.6], [7.19, 6.02, 2.58], [3.82, 1.1, 9.12], [0.16, 4.38, 8.29], [7.1, 8.08, 8.33], [2.25, 8.32, 3.9], [3.06, 9.19, 0.86], [6.46, 8.37, 5.65], [6.13, 0.5, 7.43], [4.9, 10.19, 3.05], [3.21, 5.62, 9.02], [4.14, 9.7, 6.21], [1.19, 9.35, 6.5], [8.79, 4.8, 0.79], [5.71, 9.72, 10.35], [8.94, 4.32, 4.01], [3.0, 8.61, 8.54], [4.05, 6.57, 6.17], [4.1, 2.86, 2.23], [0.09, 9.33, 9.69], [8.3, 7.79, 0.73], [0.39, 2.23, 6.28], [0.73, 6.44, 9.89], [1.79, 1.19, 1.15], [9.44, 2.14, 9.51], [7.77, 0.37, 1.44], [9.18, 8.19, 3.98], [0.17, 9.71, 2.37], [2.7, 3.96, 6.17]], "N": [[7.82, 0.92, 6.98], [7.41, 6.02, 0.58], [5.97, 9.04, 7.29], [8.84, 8.58, 7.74], [0.57, 7.97, 3.08], [3.92, 1.44, 3.58], [5.22, 8.97, 4.48], [3.55, 8.78, 2.54], [5.68, 1.04, 9.28], [1.28, 0.78, 2.82], [9.37, 10.02, 3.92], [1.61, 4.74, 9.57], [8.07, 4.12, 2.37], [6.11, 10.14, 1.7], [2.39, 9.76, 5.11], [3.47, 6.83, 4.38], [5.05, 0.96, 6.06], [9.26, 2.62, 4.99], [5.75, 2.68, 1.4]], "O": [[4.27, 3.48, 5.66], [3.38, 10.3, 7.9], [0.34, 7.84, 5.98], [8.35, 7.44, 2.52], [2.37, 7.17, 9.54], [3.32, 0.6, 0.44], [7.49, 5.33, 4.38], [8.01, 7.95, 5.18], [9.57, 0.38, 9.03], [5.64, 6.76, 2.69], [7.14, 8.7, 10.0], [7.94, 1.75, 0.15], [9.52, 2.79, 7.73], [8.05, 1.59, 2.76], [5.86, 6.52, 5.98], [6.82, 6.34, 8.41], [6.62, 3.79, 9.45], [9.89, 7.75, 10.2], [0.05, 0.4, 6.61], [1.84, 2.0, 5.31], [4.73, 5.54, 9.83], [9.42, 3.94, 9.78], [2.59, 2.91, 1.26], [8.68, 5.95, 6.53], [10.12, 5.52, 3.77], [4.22, 8.8, 9.93], [1.2, 3.64, 7.04], [2.07, 4.67, 4.73], [3.45, 8.04, 6.91], [9.16, 9.73, 1.17], [7.04, 4.01, 6.56], [10.27, 5.77, 1.16], [1.28, 9.64, 0.69], [0.81, 2.07, 10.22], [3.34, 5.37, 7.24], [4.13, 4.4, 3.0], [6.23, 2.69, 4.09], [3.16, 2.69, 9.04], [0.03, 6.2, 8.17], [2.07, 5.85, 2.36], [1.24, 9.07, 8.3]], "Si": [[6.37, 2.36, 10.19], [2.07, 3.25, 10.09], [4.65, 7.72, 3.43], [7.18, 5.51, 5.99], [8.99, 1.2, 4.07], [9.62, 7.21, 7.04], [6.91, 2.9, 2.62], [0.52, 6.3, 2.6], [6.34, 5.45, 9.69], [2.98, 5.32, 3.61], [2.29, 0.91, 4.19], [4.88, 2.18, 4.97], [9.04, 10.27, 7.49]]}}, "density": {"method": "The volume that VASP's r²SCAN+rVV10 gave after the learned potential's quench.", "known_error": "It was 4% from the measured density (root mean square) in 45 oxide glasses and dense films.", "g_per_cm3": 3.08}, "thermal_conductivity": {"method": "Calculated by the harmonic theory of Allen and Feldman, in r²SCAN+rVV10 without spin, by our plane-wave PAW DFT code. That relaxed the cell's atoms again at its volume, to 0.003 eV/Å, and found its force constants by perturbation theory, at 500 eV and Γ. They were interpolated to 4×4×4 wavevectors, with the long-ranged forces of the Born charges. A mode's diffusivity sums its couplings to the others by the heat flux, and we gave that sum's delta function a Gaussian's standard deviation of 1.6 meV, which is four spacings of the lower half of the modes. The modes have Bose–Einstein statistics, and the structure is frozen at every temperature. Anharmonicity, the long free paths of sound waves, any electrons' heat and a film's interfaces are left out.", "known_error": "It usually reads low, and it failed its check on films. For about 55 bulk oxide glasses at room temperature, it gave a median 0.8 of the measured value, and 0.65 to 1.1 for eight in ten. About a quarter of those were measured as diffusivities, which we multiplied by our own heat capacities. For 19 oxide and nitride films the median was 0.8 too, but that range was 0.5 to 1.6, and it predicted the changes between one laboratory's films no better than assuming none. In–Zn and In–Ga–Zn oxides read 0.45 to 0.75, and no oxide of Hf or Zr could be checked. Other temperatures are nearly unchecked, and the cold values can be much lower still, as Si₃N₄'s was at 100 K.", "cautions": ["Some of these results are doubtful; see the notes after them."], "at_300_k_w_per_m_k": 1.41, "along_x_y_and_z_at_300_k_w_per_m_k": [1.37, 1.43, 1.43], "by_temperature_w_per_m_k": {"100 K": 0.528, "150 K": 0.848, "200 K": 1.09, "250 K": 1.28, "300 K": 1.41, "400 K": 1.58, "500 K": 1.68, "600 K": 1.75}, "notes_on_the_results": {"cautions": ["In this cell, halving or doubling the Gaussian changes the value at 100 K by 11%."]}}, "dielectric_response": {"method": "Perturbation theory in r²SCAN+rVV10 by our DFT code, on a shifted 2×2×2 mesh, with the ions' part from the harmonic modes at Γ. One soft mode can dominate that part in a cell.", "known_error": "These weren't themselves checked against measurements. In 356 oxide cells both constants were a median 2% above those of a method in VASP, whose static constant erred by about 25% against measured oxides. That one was 1.6 to 1.8 times too high for five of nine films with much La or Zr, and only 0.4 to 0.6 of the four highest measured constants, those of Nb₂O₅, SrTa₂O₆, LaLuO₃ and a bismuth borate.", "electronic_dielectric_constant": 3.23, "static_dielectric_constant": 9.08, "mean_born_charges_e": {"Al": 2.78, "N": -2.25, "O": -1.94, "Si": 3.21}}, "run_times": ["r²SCAN+rVV10 relaxation, perturbation theory with a field and Allen–Feldman sums in our DFT code (102 atoms): 385 s on 16 vCPUs (AMD EPYC)."]}